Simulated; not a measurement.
{"material": "amorphous Sb₃₅Ge₂₈Te₃₇", "family": "selector and phase-change alloys", "design": {"base": "Ge", "second": "Te", "second_percent": 37, "third": "Sb", "third_percent": 35, "fourth": null, "fourth_percent": 0}, "nominal_atomic_percent": {"Ge": 28.0, "Sb": 35.0, "Te": 37.0}, "method": "One cell of this glass, which learned potentials quenched from the melt and DFT then relaxed. One cell's values scatter about the glass's. The melts were cooled under a load, which was chosen to bring six trial glasses near their measured densities. So fast a quench leaves more disorder than a real glass has, and the composition may really crystallise or unmix. VASP then calculated the cells in r²SCAN+rVV10 at one k-point, without spin. A cell counts as relaxed if no force is over 0.15 eV/Å. A learned potential proposes how the ions follow a strain or a field, and directions in which it slides are pinned. That can leave one cell's modulus a fifth too high. The moduli are Voigt's averages, an upper bound. Neighbours are counted within 0.4 Å of the sum of their covalent radii but not across four-membered rings, and their means are over the atoms. The mean bond length averages each kind of bond's median. The formation energy is from the elements' crystals and molecules, whose runs had their own cutoff and k-meshes, with no correction. The electrons' responses are plain r²SCAN's. The spectrum is of independent electrons on a finer mesh, with the empty bands raised by HSE06's shift. Tauc's line is fitted where α is 100,000 to 400,000 per cm. The index is at 1550 nm, from that spectrum alone. The index leaves out the defects' absorption, below the Tauc gap or under 0.25 eV in r²SCAN. A nearly gapless cell's index can be a fifth from the others'.", "check_against_measurements": {"summary": "Against measurements on chalcogenide films and glasses, this method's mean error, and its root-mean-square error in a change, were: density 3% low and 4% (32 cases, and 1 with no value); Young's modulus 14% low and 20% (32 cases); index 7% high and 11% (18 cases); dielectric constant κ 4% high and 24% (8 cases, and 2 with no value); Tauc gap 22% low and 29% (27 cases). Over amorphous materials of all sorts, they were 1% high and 2% for 50 bond lengths, and 1% high and 13% for 53 coordination numbers. Between like materials the Tauc gap did no better than predicting no change. There were too few cases to judge dielectric constant κ. No formation energy or thermal conductivity was compared.", "properties": {"density": {"bar": "met", "least_change_taken_as_resolved": "10%"}, "Young's modulus": {"bar": "missed, with an error in a change of 20%, against a bar of 13% and 44% for predicting no change", "least_change_taken_as_resolved": "22%"}, "refractive index": {"bar": "missed, with an error in a change of 11%, against a bar of 3.5% and 22% for predicting no change", "least_change_taken_as_resolved": "13%"}, "mean bond length": {"bar": "missed, with an error in a change of 2.7% among films, against a bar of 2% and 22% for predicting no change", "least_change_taken_as_resolved": "4%"}, "mean coordination number": {"bar": "missed, with an error in a change of 13% (15% among films), against a bar of 10% and 69% for predicting no change", "least_change_taken_as_resolved": "17%"}}, "failed": {"Tauc gap, between like materials": "an error in a change of 29%, against a bar of 9% and 24% for predicting no change"}}, "atoms_in_the_cell": {"Ge": 27, "Sb": 34, "Te": 36}, "density_g_per_cm3": 5.976, "youngs_modulus_gpa": 33.086, "mean_coordination": 3.052, "mean_bond_length_angstrom": 2.788, "formation_energy_ev_per_atom": 0.078, "refractive_index": 5.969, "bulk_modulus_gpa": 24.212, "shear_modulus_gpa": 13.003, "hse06_gap_between_levels_at_gamma_ev": 0.357, "failures": ["It gave no response to a field. Its gap in r²SCAN is under 0.25 eV, which is too narrow for a finite field."], "structure_from_the_learned_potential": {"cubic_cell_side_angstrom": 14.333, "positions_angstrom": {"Ge": [[4.275, 1.12, 11.37], [12.296, 3.395, 10.043], [9.707, 4.986, 8.126], [3.984, 10.727, 6.07], [5.806, 12.039, 7.068], [4.148, 6.028, 10.738], [2.024, 4.678, 10.698], [13.556, 3.253, 7.857], [11.349, 7.34, 0.08], [12.746, 1.71, 4.737], [13.15, 5.991, 1.696], [11.891, 5.758, 10.769], [7.862, 2.373, 12.97], [9.499, 0.444, 2.711], [9.483, 9.433, 3.401], [9.97, 8.834, 12.77], [12.347, 1.815, 11.933], [6.442, 10.595, 8.862], [1.946, 11.093, 7.551], [10.081, 0.016, 0.166], [7.078, 9.984, 3.966], [10.721, 7.071, 9.019], [2.881, 5.694, 7.439], [10.676, 5.453, 12.891], [6.125, 8.842, 11.894], [9.877, 5.835, 4.361], [12.057, 10.635, 6.048]], "Sb": [[11.605, 10.939, 12.296], [6.59, 8.094, 7.851], [6.808, 5.925, 4.172], [5.323, 8.326, 5.198], [5.024, 0.216, 7.48], [0.671, 3.949, 4.815], [0.623, 3.895, 1.969], [3.137, 1.533, 0.662], [1.647, 0.05, 2.783], [5.063, 11.163, 11.079], [6.02, 6.591, 1.491], [10.028, 1.146, 7.432], [2.089, 2.11, 10.0], [13.957, 7.205, 11.566], [1.087, 9.757, 3.296], [13.559, 9.211, 13.69], [7.077, 13.988, 3.642], [0.04, 0.776, 6.759], [12.48, 7.979, 6.822], [0.503, 5.581, 8.627], [3.895, 7.759, 8.776], [6.188, 4.345, 10.163], [7.689, 12.204, 11.841], [14.266, 12.709, 10.792], [1.076, 9.199, 9.376], [12.772, 12.364, 2.367], [4.774, 3.691, 4.049], [8.618, 7.995, 10.551], [2.671, 6.081, 4.825], [2.553, 1.752, 5.033], [5.573, 11.337, 2.201], [7.457, 3.697, 1.032], [11.242, 3.573, 6.322], [5.658, 1.748, 2.123]], "Te": [[10.682, 14.172, 11.521], [2.236, 13.225, 9.116], [1.153, 8.269, 5.898], [4.152, 8.899, 1.983], [10.541, 11.707, 0.7], [3.698, 13.668, 13.215], [0.419, 0.826, 12.477], [12.287, 14.156, 8.595], [12.666, 10.078, 9.385], [10.961, 14.033, 4.826], [9.546, 8.203, 5.853], [12.521, 9.712, 3.424], [8.974, 10.854, 9.457], [1.506, 10.504, 11.95], [5.141, 3.167, 12.772], [9.368, 3.061, 3.041], [4.146, 7.398, 12.931], [7.704, 9.936, 13.8], [0.172, 11.942, 5.771], [12.633, 6.264, 4.305], [6.918, 1.569, 5.797], [8.074, 5.646, 12.445], [0.723, 4.991, 12.919], [3.782, 12.481, 4.087], [0.679, 11.748, 0.802], [7.251, 4.884, 7.333], [9.336, 7.168, 1.903], [4.096, 3.405, 8.15], [13.468, 1.434, 2.098], [9.685, 2.954, 9.836], [11.195, 3.083, 13.95], [3.695, 4.909, 1.641], [0.996, 7.501, 1.465], [8.0, 11.807, 5.666], [6.453, 0.462, 9.963], [7.381, 14.216, 14.188]]}}, "structure_relaxed_by_dft": {"cubic_cell_side_angstrom": 14.377, "positions_angstrom": {"Ge": [[4.248, 1.061, 11.392], [12.361, 3.48, 10.048], [9.715, 4.99, 8.09], [3.965, 10.663, 6.101], [5.769, 12.083, 7.06], [4.16, 6.02, 10.83], [2.028, 4.665, 10.795], [13.627, 3.269, 7.81], [11.26, 7.376, 14.375], [12.81, 1.639, 4.753], [13.18, 6.071, 1.703], [11.951, 5.845, 10.807], [7.841, 2.212, 12.883], [9.455, 0.488, 2.784], [9.49, 9.708, 3.278], [9.875, 8.847, 12.746], [12.385, 1.887, 11.966], [6.448, 10.713, 8.918], [1.965, 11.217, 7.569], [10.13, 14.369, 0.286], [6.986, 10.077, 3.832], [10.781, 7.062, 8.938], [2.846, 5.833, 7.519], [10.656, 5.459, 12.873], [6.096, 8.826, 11.873], [9.8, 6.172, 4.407], [11.952, 10.199, 6.081]], "Sb": [[11.72, 10.826, 12.268], [6.611, 8.22, 7.813], [6.824, 5.824, 4.131], [5.329, 8.313, 5.103], [5.143, 0.28, 7.44], [0.593, 4.057, 4.977], [0.526, 3.958, 2.091], [3.223, 1.636, 0.66], [1.658, 0.178, 2.768], [5.126, 11.268, 11.197], [6.257, 6.179, 1.284], [10.107, 1.138, 7.565], [2.065, 2.132, 10.028], [14.062, 7.237, 11.709], [1.417, 9.864, 2.966], [13.383, 9.126, 13.884], [7.083, 13.94, 3.776], [0.097, 0.474, 6.612], [12.801, 7.696, 6.999], [0.466, 5.647, 8.731], [3.974, 7.844, 8.907], [6.132, 4.271, 10.131], [7.802, 12.138, 11.984], [0.209, 12.85, 10.901], [1.13, 9.328, 9.437], [12.741, 12.364, 2.48], [4.823, 3.625, 4.084], [8.616, 8.096, 10.416], [2.689, 6.197, 4.878], [2.43, 1.777, 5.223], [5.401, 11.588, 2.22], [7.568, 3.529, 1.001], [11.252, 3.576, 6.328], [5.73, 1.684, 2.167]], "Te": [[10.759, 14.264, 11.395], [2.44, 13.338, 9.106], [1.199, 8.418, 5.809], [4.152, 9.029, 1.92], [10.536, 11.721, 0.786], [3.735, 13.712, 13.332], [0.434, 0.87, 12.584], [12.414, 14.287, 8.884], [12.638, 9.838, 9.506], [10.967, 14.06, 4.846], [9.626, 8.565, 5.81], [12.65, 9.662, 3.417], [9.049, 10.911, 9.325], [1.595, 10.578, 12.007], [5.156, 3.102, 12.791], [9.394, 3.126, 3.18], [4.105, 7.393, 13.032], [7.622, 9.92, 13.882], [0.151, 12.079, 5.786], [12.565, 6.218, 4.321], [7.099, 1.602, 5.801], [8.069, 5.722, 12.316], [0.686, 4.876, 13.006], [3.453, 12.385, 4.114], [0.605, 11.985, 0.807], [7.199, 4.941, 7.368], [9.341, 7.337, 1.925], [3.96, 3.427, 8.09], [13.497, 1.44, 2.068], [9.713, 3.018, 9.871], [11.278, 3.155, 14.02], [3.779, 4.871, 1.692], [1.145, 7.441, 1.436], [7.997, 11.819, 5.698], [6.438, 0.402, 10.01], [7.43, 14.162, 14.23]]}}, "run_times": ["melt and quench on a learned NEP in LAMMPS, and an anneal on PET-MAD-S 1.6, 6 runs (97 to 103 atoms): 1,093 to 1,288 s each on 4 vCPUs (AMD EPYC).", "r²SCAN+rVV10 relaxation in VASP, 6 runs (97 to 103 atoms): 1,041 to 2,128 s each on 16 vCPUs (AMD EPYC).", "r²SCAN response to a field in VASP, with no result, 3 runs: 95 to 140 s each on 16 vCPUs (AMD EPYC).", "r²SCAN+rVV10 elastic constants in VASP, 6 runs (97 to 103 atoms): 724 to 1,689 s each on 16 vCPUs (AMD EPYC, Intel Xeon).", "HSE06 levels in VASP, 4 runs (97 to 103 atoms): 181 to 240 s each on 16 vCPUs (AMD EPYC, Intel Xeon).", "r²SCAN optical spectrum in VASP, 4 runs (97 to 103 atoms): 433 to 780 s each on 16 vCPUs (AMD EPYC, Intel Xeon).", "r²SCAN response to a field in VASP (103 atoms): 6,101 s on 16 vCPUs (AMD EPYC).", "r²SCAN+rVV10 force constants in VASP (103 atoms): 1,108 s on 16 vCPUs (AMD EPYC)."]}